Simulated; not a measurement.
{"formula": "HfNb2C3", "space_group": "P-3m1", "property": "orbital make-up of the electronic states", "method": {"name": "r²SCAN, with Löwdin's projections of the states", "program": "our DFT code", "known_error": "In our tests on 61 crystals, our DFT code and VASP agreed within 0.05 eV on a centre and 1 point on a share nine times in ten, but another choice of orbitals often changes a share by 10 to 60% of itself, and typically moves a centre by 0.1 eV, or by 0.3 for an early metal's d and 0.7 for a metal's p."}, "notes": ["Our DFT code projects the states on free atoms' orbitals, made orthogonal by Löwdin's method, and our own script averages over energy, so counts and shares are approximate.", "A shell's centre is the mean energy of the middle 80% of its filled states, over all its element's atoms, and its marks are the means around their 10% and 90% points. Its count includes its share of the bonds, so a formally empty shell has one too.", "Energies are from the Fermi level, and states are counted down to −17 eV. A shell may have gaps between its marks, so its centre is a mean and needn't be a level. Weight in a distant band can pull a mark far out, and the centre too.", "Densities of states are of both spins, and are converged to about 5%, except beside narrow peaks and in dips. Those at the Fermi level are averaged over about 0.1 eV, so beside a steep edge they take in its tail.", "The rest of the states lies in shells that aren't named, such as most elements' outer s, or in no orbital, as between the atoms. Most metals' empty p shells aren't projected on, so their neighbours' counts and shares take in part of that weight.", "These states are calculated without spin–orbit coupling, which would split Hf 5d."], "structure": {"cell": {"a": 3.206, "c": 7.841}, "sites": [["Hf", "1a", 0, 0, 0], ["Nb", "2d", "1/3", "2/3", 0.3399], ["C", "1b", 0, 0, 0.5], ["C", "2d", "1/3", "2/3", 0.828]], "relaxed_in": "r²SCAN", "starting_structure": "a calculated one from the Open Quantum Materials Database"}, "values": {"filled_shells": {"Hf 5d": {"electrons_per_atom": 2.8, "centre_eV": null, "lower_mark_eV": null, "upper_mark_eV": -2.1}, "Nb 4d": {"electrons_per_atom": 3.8, "centre_eV": null, "lower_mark_eV": null, "upper_mark_eV": -1.2}, "C 2p": {"electrons_per_atom": 3.3, "centre_eV": -4.14, "lower_mark_eV": -6.0, "upper_mark_eV": -1.8}}, "states_at_the_fermi_level_per_eV_per_atom": 0.26, "mean_states_per_eV_per_atom_in_ranges_from_the_fermi_level": {"−1.5 to 0 eV": 0.23, "−0.3 to 0 eV": 0.24, "0 to 0.3 eV": 0.31, "0 to 1.5 eV": 0.38}, "shares_at_the_fermi_level_percent": {"Nb 4d": 52, "C 2p": 31, "Hf 5d": 13, "the rest": 4}, "states_at_the_fermi_level_per_eV_per_atom_of_its_element": {"Hf 5d": 0.2, "Nb 4d": 0.4, "C 2p": 0.16}}, "ground_state": {"method": "r²SCAN", "program": "our DFT code", "energy_above_hull_meV_per_atom": 0, "magnetic_order": "none"}, "notes_on_the_results": {"notes": ["Part of Hf 5d lies far down, among the s bands, which pull its lower mark down to −11.4 eV, and can pull its centre too, which comes out at −4.77 eV, so neither is given as a value.", "Part of Nb 4d lies far down, among the s bands, which pull its lower mark down to −10.1 eV, and can pull its centre too, which comes out at −4.52 eV, so neither is given as a value.", "Within 1.5 eV of the Fermi level the density of states, per eV and atom and averaged over about 0.1 eV, is highest (0.49) at +1.25 eV. Within 1.5 eV of the Fermi level it is lowest (0.13) at the lower end of that range."]}, "run_times": {"this_property": ["Our DFT code, r²SCAN single point with density of states (6 atoms, 845 k-points, 5,184-point k-mesh for the density of states): 7 s on 16 vCPUs (AMD EPYC)."]}}